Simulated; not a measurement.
{"formula": "Ca5Cu2Zn", "space_group": "I4/mcm", "property": "orbital make-up of the electronic states", "method": {"name": "r²SCAN, with Löwdin's projections of the states", "program": "our DFT code", "known_error": "In our tests on 61 crystals, our DFT code and VASP agreed within 0.05 eV on a centre and 1 point on a share nine times in ten, but another choice of orbitals often changes a share by 10 to 60% of itself, and typically moves a centre by 0.1 eV, or by 0.3 for an early metal's d and 0.7 for a metal's p."}, "notes": ["Our DFT code projects the states on free atoms' orbitals, made orthogonal by Löwdin's method, and our own script averages over energy, so counts and shares are approximate.", "A shell's centre is the mean energy of the middle 80% of its filled states, over all its element's atoms, and its marks are the means around their 10% and 90% points. Its count includes its share of the bonds, so a formally empty shell has one too.", "In our tests against measurement (in arXiv:1505.05245 and arXiv:2007.11150), r²SCAN put the d states of Zn and Cd 1.6 to 3.2 eV too high.", "Energies are from the Fermi level, and states are counted down to −12 eV, or −17 for Zn 3d. A shell may have gaps between its marks, so its centre is a mean and needn't be a level. Weight in a distant band can pull a mark far out, and the centre too.", "Densities of states are of both spins, and are converged to about 5%, except beside narrow peaks and in dips. Those at the Fermi level are averaged over about 0.1 eV, so beside a steep edge they take in its tail.", "The empty d shell of Ca is projected on for the shares, and not for the counts.", "The d shell of Ca is wide enough to take in part of the neighbours' states, so its weight at the Fermi level can be too high."], "caution": "Some of these results are doubtful; see the notes after them.", "structure": {"cell": {"a": 7.781, "c": 14.647}, "sites": [["Ca", "4c", 0, 0, 0], ["Ca", "16l", 0.171, 0.671, 0.1419], ["Cu", "8h", 0.389, 0.889, 0], ["Zn", "4a", 0, 0, 0.25]], "relaxed_in": "r²SCAN", "starting_structure": "a calculated one from the Alexandria database"}, "values": {"filled_shells": {"Cu 3d": {"electrons_per_atom": 9.9, "centre_eV": -3.03, "lower_mark_eV": -3.4, "upper_mark_eV": -2.6}, "Zn 3d": {"electrons_per_atom": 10.0, "centre_eV": -7.1, "lower_mark_eV": -7.1, "upper_mark_eV": -7.1}}, "states_at_the_fermi_level_per_eV_per_atom": 0.65, "mean_states_per_eV_per_atom_in_ranges_from_the_fermi_level": {"−1.5 to 0 eV": 0.5, "−0.3 to 0 eV": 0.62, "0 to 0.3 eV": 0.66, "0 to 1.5 eV": 0.86}, "shares_at_the_fermi_level_percent": {"Ca 3d": 54, "Cu 3d": 2, "the rest": 44}, "states_at_the_fermi_level_per_eV_per_atom_of_its_element": {"Ca 3d": 0.56, "Cu 3d": 0.045, "Zn 3d": 0.005}}, "ground_state": {"method": "r²SCAN", "program": "our DFT code", "energy_above_hull_meV_per_atom": 3, "magnetic_order": "none"}, "notes_on_the_results": {"notes": ["Within 1.5 eV of the Fermi level the density of states, per eV and atom and averaged over about 0.1 eV, is highest (1.39) at +1.15 eV. It stays above half of that from +0.23 to +1.28 eV. Within 1.5 eV of the Fermi level it is lowest (0.25) at +1.40 eV.", "The rest of the states lies in shells that aren't named, such as most elements' outer s, or in no orbital, as between the atoms. At the Fermi level it is so large that the named shells are a poor description. Most metals' empty p shells aren't projected on, so their neighbours' counts and shares take in part of that weight."]}, "run_times": {"this_property": ["Our DFT code, r²SCAN single point with density of states, 2 runs (16 atoms, 5×5×5 k-mesh, 10×10×10 k-mesh for the density of states): 37 to 43 s each on 16 vCPUs (AMD EPYC).", "Of these, the runs added for the analysis of the shells (methods run: r²SCAN) used 11 vCPU-minutes.", "Of these, the runs added for the analysis of the Fermi level (methods run: r²SCAN) used 9.9 vCPU-minutes.", "A calculation may also rest on runs that weren't added for it."]}}